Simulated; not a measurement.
{"formula": "Mn7CrO16", "space_group": "P2/m", "property": "band gap and magnetic moments under pressure", "method": {"name": "r²SCAN+U (U = 1.7 eV on Mn and 1 eV on Cr), from cells of slightly less and more volume with the shape and atoms relaxed, at 0 K", "program": "dft", "known_error": "In our tests of r²SCAN on nine mostly stiff crystals without moments, the gap's dE/d ln V was on average 1.0 eV from the measured one and its dE/dP 7 meV per GPa, though a soft crystal's error per GPa can be many times that, and those tests say nothing of a magnet's slopes."}, "notes": ["The remaining notes are on the crystal's structure and ground state.", "In our tests on oxides, the gap in r²SCAN with a U missed measured ones by 0.5 eV on average, and was about as often too wide as too narrow.", "r²SCAN+U can choose the wrong magnetic order, or give one to a crystal that really has none."], "caution": "Some of these results are doubtful; see the notes after them.", "structure": {"cell": {"a": 5.719, "b": 5.713, "c": 8.088, "beta": 90.11}, "sites": [["Mn", "1a", 0, 0, 0], ["Mn", "1d", 0.5, 0, 0], ["Mn", "1f", 0, 0.5, 0.5], ["Mn", "4o", 0.2496, 0.2496, 0.7507], ["Cr", "1h", 0.5, 0.5, 0.5], ["O", "2m", 0.0283, 0, 0.765], ["O", "2m", 0.47, 0, 0.7651], ["O", "2n", 0.0289, 0.5, 0.7353], ["O", "2n", 0.4683, 0.5, 0.7365], ["O", "4o", 0.2488, 0.2794, 0.5161], ["O", "4o", 0.2499, 0.2207, 0.9859]], "relaxed_in": "r²SCAN+U (U = 1.7 eV on Mn and 1 eV on Cr)", "starting_structure": "a calculated one from the Materials Project"}, "values": {"gap_slope_with_pressure_meV_per_GPa": -6.0, "gap_slope_with_log_volume_eV": 0.68, "least_direct_gap_slope_with_log_volume_eV": null, "log_moment_slope_with_log_volume": 0.59, "hydrostatic_bulk_modulus_GPa": 112}, "ground_state": {"method": "r²SCAN+U", "program": "dft", "energy_above_hull_meV_per_atom": 93, "band_gap_eV": 0.71, "magnetic_order": "ferromagnetic"}, "notes_on_the_results": {"notes": ["With 2% less and more volume (steps of 0.02 in ln V), and the shape and atoms relaxed, in the same magnetic order, the pressure changes by +2.32 and −2.16 GPa, which is a bulk modulus of 112 GPa. Each 1% of volume changes a by 0.33%, b by 0.34% and c by 0.33%, and the angles too.", "The r²SCAN+U gap changes by −15 meV when squeezed and by +12 meV when stretched, so dE/d ln V is 0.68 eV and dE/dP is −6.0 meV per GPa.", "The least direct gap is given no slope, since the cell folds the bands of a smaller one.", "The integral of the spin density's size, which is 1.05 μB per atom, changes by −1.13% when squeezed and by +1.23% when stretched, so d ln m/d ln V is 0.59. The net moment doesn't change.", "A slope of under 1 eV in the volume is within the method's error, so even its sign is unsure."]}, "run_times": {"this_property": ["r²SCAN+U relaxation in a fixed cell, 7 runs (24 atoms, 150 k-points, spin-polarised): from 38 s (3 steps) to 1.8 min (4 steps) on 16 vCPUs, summing to 7.0 min.", "r²SCAN+U single point with band energies, 3 runs (24 atoms, 150 k-points, bands at 61 k-points, spin-polarised): 28 to 66 s each on 16 vCPUs, summing to 2.1 min.", "Together these used 2.4 vCPU-hours."]}}